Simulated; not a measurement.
{"formula": "BiCdO2Cl", "space_group": "P2_1/m", "property": "the band gap as a Kohn–Sham gap plus an explicit derivative discontinuity", "method": {"name": "the GLLB-SC potential, starting from the crystal as relaxed in r²SCAN+rVV10", "program": "GPAW 26.7.0", "run_in": "GLLB-SC", "in_general": "Kuisma and colleagues' potential (2010) models exact exchange, and jumps when an electron is added. It runs self-consistently on the ground state's structure, in any antiferromagnetic order, without spin–orbit coupling. Against measured gaps (Tran and Blaha's list, 2017), at measured cells, ours err by 0.35 eV without bias for 29 common s–p semiconductors. They average 0.8 eV too high for 19 wide-gap insulators, and 0.9 too low for four copper(I) compounds. GPAW gives the levels and the discontinuity, and our own scripts find the band edges. Any check in JDFTx uses pseudopotentials from an atomic solver of our own, since it can't read GPAW's files."}, "structure": {"cell": {"a": 6.035, "b": 4.132, "c": 7.586, "beta": 101.66}, "sites": [["Bi", "2e", 0.193, 0.25, 0.406], ["Cd", "2e", 0.1616, 0.25, 0.9083], ["O", "2e", 0.956, 0.25, 0.5921], ["O", "2e", 0.9876, 0.25, 0.1467], ["Cl", "2e", 0.5448, 0.25, 0.8171]], "relaxed_in": "r²SCAN+rVV10", "starting_structure": "a measured one from the Crystallography Open Database"}, "values": {"band_gap_in_GLLB-SC_in_eV": 4.8, "excess_of_the_least_direct_gap_over_the_band_gap_in_GLLB-SC_in_eV": 0.09}, "notes_on_the_results": {"notes": ["Band gap in GLLB-SC, by GPAW, on the structure that r²SCAN+rVV10 gave: 4.80 eV, indirect, from a point near k = (0.18, 0, 0.23) to the zone-boundary point k = (0, 0, 0.5). At their nearest, the two edges' k-points lie 0.27 Å⁻¹ apart. The least direct gap is 4.90 eV, at the zone-boundary point k = (0, 0, 0.5). Here k is in the reciprocal axes of the conventional cell.", "The Kohn–Sham levels lie 3.44 eV apart, and the derivative discontinuity raises the empty ones by 1.36 eV.", "Band gap in r²SCAN+rVV10 itself, by our DFT code in the ground state: 3.47 eV, indirect, from a point near k = (0.19, 0, 0.23) to the zone-boundary point k = (0, 0, 0.5)."]}, "run_times": {"this_calculation": ["GPAW, GLLB-SC ground state and band-edge search (10 atoms, 48 k-points): 2.0 min on 16 vCPUs (AMD EPYC)."]}}